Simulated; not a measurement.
{"material": "amorphous La₆₃Nb₃₇ oxide", "nominal_atomic_percent": {"La": 21.95, "Nb": 12.89, "O": 65.16}, "how_its_cells_were_made": "The learned potential PET-MAD-S 1.6 cooled 6 melts of about 100 atoms (starting temperature 3900 to 4300 K) at 86 to 94 K/ps, with its pressure corrected to DFT's, to 45% of their starting temperature, and then to 300 K in a few ps. VASP, in r²SCAN+rVV10 without spin, then relaxed each glass's atoms and volume at 0 K. Springs kept the hot anions from pairing. So fast a quench leaves more disorder than a real glass has, and the composition may really crystallise or unmix.", "cell": "Number 3 of 6. One cell's values scatter about the glass's.", "atoms_in_the_cell": {"La": 23, "Nb": 13, "O": 67}, "structure": {"method": "A learned potential's quench, last relaxed in r²SCAN+rVV10 by our DFT code.", "cubic_cell_side_angstrom": 11.601, "positions_angstrom": {"La": [[1.6, 1.52, 5.46], [0.51, 0.47, 10.69], [7.42, 1.15, 2.19], [8.97, 2.93, 5.37], [2.38, 10.93, 2.78], [8.23, 9.91, 5.37], [5.78, 5.23, 2.98], [6.12, 8.41, 8.05], [3.31, 3.13, 0.98], [3.47, 5.36, 6.19], [9.97, 8.93, 8.66], [4.14, 10.63, 11.0], [3.59, 6.17, 10.18], [2.8, 10.22, 7.37], [9.95, 8.93, 1.11], [7.62, 6.78, 10.84], [0.38, 8.77, 4.88], [2.68, 7.01, 2.1], [4.69, 8.53, 4.76], [8.97, 3.02, 10.48], [6.15, 0.45, 7.26], [11.55, 3.94, 8.09], [8.69, 6.43, 6.32]], "Nb": [[6.33, 4.27, 8.21], [4.83, 2.12, 4.3], [3.55, 2.16, 9.17], [0.34, 5.09, 4.6], [11.01, 2.43, 1.95], [9.19, 5.26, 2.39], [11.55, 6.04, 11.28], [6.14, 9.29, 1.9], [1.42, 8.97, 11.1], [7.54, 11.28, 10.5], [9.84, 1.1, 7.85], [1.15, 7.12, 7.79], [10.47, 11.45, 3.34]], "O": [[9.24, 3.1, 7.95], [10.83, 4.7, 10.17], [2.08, 5.43, 8.26], [0.69, 6.45, 3.42], [5.25, 7.71, 2.39], [10.8, 11.21, 8.4], [0.59, 7.83, 0.83], [9.4, 1.58, 3.43], [6.46, 9.89, 3.61], [6.5, 1.26, 4.56], [4.02, 1.38, 5.86], [10.85, 1.97, 9.52], [5.56, 7.53, 10.18], [2.23, 10.09, 9.64], [1.89, 10.62, 0.54], [7.23, 4.53, 9.82], [0.89, 2.73, 0.92], [5.36, 2.63, 8.21], [8.14, 4.65, 3.89], [4.04, 0.41, 8.62], [7.7, 5.42, 1.28], [4.02, 6.35, 4.26], [7.93, 9.91, 7.6], [10.8, 5.41, 1.21], [11.1, 1.94, 6.58], [4.39, 10.24, 1.74], [7.59, 8.4, 1.07], [10.53, 4.84, 5.87], [8.09, 7.2, 8.48], [6.77, 7.75, 5.77], [3.17, 8.26, 11.59], [1.75, 5.49, 11.6], [2.05, 2.43, 8.15], [11.32, 9.86, 10.84], [3.24, 7.82, 7.21], [11.0, 6.54, 7.96], [0.69, 8.92, 7.34], [8.2, 0.88, 9.1], [1.74, 3.96, 5.07], [9.46, 6.98, 2.92], [8.53, 0.81, 6.45], [4.93, 3.88, 4.87], [1.18, 7.45, 9.81], [2.56, 8.79, 3.65], [9.4, 3.24, 1.31], [7.27, 4.38, 6.66], [6.06, 10.7, 9.5], [7.71, 1.34, 11.53], [3.96, 3.71, 10.26], [10.87, 3.94, 3.41], [0.0, 10.02, 2.73], [10.02, 7.32, 10.87], [5.09, 5.61, 8.06], [5.52, 2.71, 2.41], [4.11, 5.18, 1.39], [1.81, 10.85, 5.32], [10.47, 10.86, 5.05], [8.72, 9.9, 10.62], [3.23, 1.61, 3.29], [8.89, 10.66, 2.65], [5.08, 10.12, 6.58], [6.51, 10.84, 0.56], [3.01, 1.33, 10.85], [1.15, 6.47, 5.92], [10.63, 0.76, 1.1], [0.39, 1.22, 3.35], [9.82, 8.33, 5.87]]}}, "density": {"method": "The volume that VASP's r²SCAN+rVV10 gave after the learned potential's quench.", "known_error": "It was 4% from the measured density (root mean square) in 45 oxide glasses and dense films.", "g_per_cm3": 5.82}, "thermal_conductivity": {"method": "Calculated by the harmonic theory of Allen and Feldman, in r²SCAN+rVV10 without spin, by our plane-wave PAW DFT code. That relaxed the cell's atoms again at its volume, to 0.003 eV/Å, and found its force constants by perturbation theory, at 500 eV and Γ. They were interpolated to 4×4×4 wavevectors, with the long-ranged forces of the Born charges. A mode's diffusivity sums its couplings to the others by the heat flux, and we gave that sum's delta function a Gaussian's standard deviation of 0.88 meV, which is four spacings of the lower half of the modes. The modes have Bose–Einstein statistics, and the structure is frozen at every temperature. Anharmonicity, the long free paths of sound waves, any electrons' heat and a film's interfaces are left out.", "known_error": "It usually reads low, and it failed its check on films. For about 55 bulk oxide glasses at room temperature, it gave a median 0.8 of the measured value, and 0.65 to 1.1 for eight in ten. About a quarter of those were measured as diffusivities, which we multiplied by our own heat capacities. For 19 oxide and nitride films the median was 0.8 too, but that range was 0.5 to 1.6, and it predicted the changes between one laboratory's films no better than assuming none. In–Zn and In–Ga–Zn oxides read 0.45 to 0.75, and no oxide of Hf or Zr could be checked. Other temperatures are nearly unchecked, and the cold values can be much lower still, as Si₃N₄'s was at 100 K.", "at_300_k_w_per_m_k": 0.748, "along_x_y_and_z_at_300_k_w_per_m_k": [0.77, 0.74, 0.735], "by_temperature_w_per_m_k": {"100 K": 0.424, "150 K": 0.555, "200 K": 0.644, "250 K": 0.705, "300 K": 0.748, "400 K": 0.801, "500 K": 0.83, "600 K": 0.848}}, "dielectric_response": {"method": "Perturbation theory in r²SCAN+rVV10 by our DFT code, on a shifted 2×2×2 mesh, with the ions' part from the harmonic modes at Γ. One soft mode can dominate that part in a cell.", "known_error": "These weren't themselves checked against measurements. In 356 oxide cells both constants were a median 2% above those of a method in VASP, whose static constant erred by about 25% against measured oxides. That one was 1.6 to 1.8 times too high for five of nine films with much La or Zr, and only 0.4 to 0.6 of the four highest measured constants, those of Nb₂O₅, SrTa₂O₆, LaLuO₃ and a bismuth borate.", "electronic_dielectric_constant": 4.37, "static_dielectric_constant": 28.5, "mean_born_charges_e": {"La": 4.25, "Nb": 5.44, "O": -2.51}}, "run_times": ["r²SCAN+rVV10 relaxation, perturbation theory with a field and Allen–Feldman sums in our DFT code (103 atoms): 700 s on 16 vCPUs (AMD EPYC)."]}